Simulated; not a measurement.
{"formula": "Cs3La2DyTe6", "space_group": "C2/m", "property": "band gap", "method": {"name": "HSE06, without phonons or spin–orbit coupling, but for the values that name the coupling", "program": "our DFT code", "known_error": "In our tests on six semiconductors with 4f electrons in the core, HSE06's gap was narrower than the measured one, mostly an edge of absorption, by 0.35 eV on average and by up to 0.6."}, "notes": ["HSE06's band edges were sought on its k-mesh, at points where the ground state's bands lie at or near their edges, and where its own levels pointed to a narrower gap. So a place that symmetry doesn't fix is usually taken from those bands, and is only rough.", "Real 4f levels can lie within the gap, and absorb light below it.", "Coordinates of k are in the reciprocal axes of the conventional cell.", "The remaining notes are on the crystal's structure and ground state.", "Dy is calculated as trivalent, with its 4f electrons held in the core, so their moment and levels are left out. Its PAW file is pslibrary's, regenerated with an added f projector that was set by agreement with VASP.", "The ground state's values with spin–orbit coupling are our DFT code's without it, plus the changes that VASP finds in r²SCAN, since our DFT code can't add it with our PAW files that hold 4f electrons in the core."], "caution": "The crystal's structure or ground state is in some doubt; see the notes after the results.", "structure": {"cell": {"a": 8.053, "b": 13.947, "c": 9.255, "beta": 106.87}, "sites": [["Cs", "2a", 0, 0, 0], ["Cs", "4g", 0, 0.3295, 0], ["La", "4h", 0, 0.1662, 0.5], ["Dy", "2d", 0, 0.5, 0.5], ["Te", "4i", 0.2445, 0, 0.6973], ["Te", "8j", 0.2258, 0.3392, 0.6954]], "relaxed_in": "r²SCAN+rVV10", "starting_structure": "a calculated one from the Alexandria database"}, "values": {"band_gap_eV": 2.11, "gap_type": "indirect", "valence_top_at": "Γ", "conduction_bottom_at": "zone-boundary point k = (0, 1, 0)", "least_direct_gap_eV": 2.53, "least_direct_gap_at": "near k = (0.5, 0.34, −0.46)", "band_gap_with_spin_orbit_eV": 1.84, "least_direct_gap_with_spin_orbit_eV": 2.42}, "ground_state": {"method": "r²SCAN+rVV10", "program": "our DFT code", "energy_above_hull_meV_per_atom": 5, "band_gap_eV": 1.78, "band_gap_with_spin_orbit_eV": 1.51, "magnetic_order_without_4f_moments": "none"}, "notes_on_the_results": {"notes": ["The gap with spin–orbit coupling is HSE06's, less the 0.27 eV that the coupling takes from the gap in VASP's r²SCAN on this structure. That is only an estimate, and may be too wide, since VASP's band edges weren't searched for. The least direct gap with it is estimated in the same way. The coupling can't be added in our DFT code, since our PAW files with 4f electrons in the core are only scalar-relativistic.", "The remaining notes are on the crystal's structure and ground state.", "The ground state's band edges weren't searched for again with spin–orbit coupling, so its gap with that may be too wide."]}, "run_times": {"this_property": ["Our DFT code, HSE06 single point with band energies (12 atoms, 3×3×3 k-mesh, bands at 7 k-points): 3.5 min on 16 vCPUs (AMD EPYC)."]}}